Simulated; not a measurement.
{"formula": "Sr3SnN", "space_group": "Pm-3m", "property": "Raman spectrum", "method": {"name": "harmonic modes at Γ, from force constants by displacements in r²SCAN+rVV10", "program": "The DFT code, with our own scripts for the modes and their symmetries", "known_error": "In our tests on 8 metals, half of 23 measured Raman lines were met within 2.1%, but three were 13 to 15% off."}, "notes": ["Scattering by magnons is left out.", "The k-points can move a metal's low modes far: in our tests a denser mesh raised one by half in one metal, and made a large imaginary one real in another.", "The values leave out spin–orbit coupling."], "caution": "The crystal's structure or ground state is in some doubt; see the notes after the results.", "structure": {"cell": {"a": 5.212}, "sites": [["Sr", "3c", 0, 0.5, 0.5], ["Sn", "1a", 0, 0, 0], ["N", "1b", 0.5, 0.5, 0.5]], "relaxed_in": "r²SCAN+rVV10", "starting_structure": "a calculated one, made by putting other elements into a structure from the Materials Project or the Crystallography Open Database and relaxing it with the learned potential PET-OMat"}, "values": {"lines_allowed_by_symmetry": 0, "strongest_line_cm-1": null, "strongest_line_percent_of_area": null, "strongest_line_efficiency_1e-9_per_cm_per_sr": 0, "total_efficiency_1e-9_per_cm_per_sr": 0, "lines": [], "optical_modes_by_where_symmetry_allows_them": {"infrared": "3T1u", "neither Raman nor infrared": "T2u"}}, "ground_state": {"method": "r²SCAN+rVV10", "program": "dft", "energy_above_hull_meV_per_atom": 10, "magnetic_order": "ferromagnetic", "kind_of_order_is_decided_in_this_method": false}, "notes_on_the_results": {"notes": ["There is no first-order Raman line. Weaker scattering by pairs of phonons isn't calculated.", "A separate calculation of its harmonic spectrum, by frozen waves, found no imaginary mode at its own wavevectors.", "The remaining notes are on the crystal's structure and ground state.", "The magnetic order is undecided, since the lowest states are too close to rank with confidence. DFT often gives a metal weak moments that the real one lacks, so this one's may not be real.", "The moments vanish in a run with spin–orbit coupling, so the magnetic order that is given may exist only without it."]}, "run_times": {"this_property": ["r²SCAN+rVV10 finite-difference Γ-point phonons with their ground state (5 atoms, 686 k-points, spin-polarised): 61 s on 16 vCPUs (AMD EPYC)."]}}